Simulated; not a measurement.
{"formula": "Mg2ZnIn", "space_group": "Pmmm", "property": "optical response and colour of a metal", "method": {"name": "r²SCAN", "program": "dft", "known_error": "In our tests on 21 metals, its reflectance near 633 nm missed the measured one by 4 percentage points in the median, but by 19 to 28 in copper, TiN and AuAl₂, and in an earlier test by 38 in VN."}, "notes": ["The spectrum is that of independent particles, without local fields or spin–orbit coupling. The free electrons' damping isn't calculated, but taken as 0.1 eV. The transitions between bands are smeared by 0.1 eV, and their lifetimes, which would smooth peaks and dips, are left out.", "A reflectance is a flat surface's at normal incidence, and the colour is that of its mirror reflection in daylight. They and ε are means over polarisations. The film is free-standing and has that mean ε, and the sunlight is AM1.5G. The sphere is far smaller than the wavelength, and a value for a range is a mean over photon energy. The dip is the lowest clear local minimum from 390 to 750 nm, and its place is only rough.", "The lowest plasmon is taken as the first energy at which ε₁ rises through zero with an ε₂ under 2, or under 5 if that zero is sharp. The strongest peak of energy loss can lie far higher. Over 8 eV ε₁ often grazes zero, so the plasmon can be many eV wide, and another zero could have counted. Its energy hasn't been tested against measurement."], "caution": "The crystal's structure or ground state is in some doubt; see the notes after the results.", "structure": {"cell": {"a": 3.12, "b": 4.127, "c": 6.249}, "sites": [["Mg", "2q", 0, 0, 0.2342], ["Zn", "1f", 0.5, 0.5, 0], ["In", "1h", 0.5, 0.5, 0.5]], "relaxed_in": "r²SCAN", "starting_structure": "a calculated one from the Alexandria database"}, "values": {"unscreened_plasma_energy_of_free_electrons_eV": 9.19, "least_unscreened_plasma_energy_over_polarisations_eV": 8.95, "polarisation_of_plasmon_and_onset": "none, as they are those of the mean ε", "lowest_plasmon_eV": 11.6, "interband_onset_eV": null, "reflectance_percent": {"450 nm": 83, "550 nm": 81, "633 nm": 72, "650 nm": 71}, "permittivity_at_633_nm": {"ε1": -20, "ε2": 27}, "dip_in_reflectance": {"wavelength_nm": 670, "reflectance_percent": 71}, "interband_ε2": {"0.5 eV": 56, "0.75 eV": 21, "1 eV": 14, "1.25 eV": 26, "1.5 eV": 18, "2 eV": 25, "3 eV": 6.2, "5 eV": 1.3}, "plasmonic_quality_−ε1/ε2_at_633_nm": 0.75, "colour_CIELAB": {"L*": 92, "a*": -4, "b*": -3, "C*": 5}, "sunlight_absorbed_by_an_opaque_piece_percent": 15, "daylight_through_a_10_nm_film_percent": 13, "width_of_hyperbolic_range_eV": 0.0, "absorption_of_a_small_sphere_in_water_um2_per_um3": {"400 to 700 nm": 6.7, "700 to 1350 nm": 1.9}, "mean_interband_ε2_from_800_to_2500_nm": 23}, "ground_state": {"method": "r²SCAN", "program": "dft", "energy_above_hull_meV_per_atom": 75, "magnetic_order": "none"}, "notes_on_the_results": {"notes": ["The free electrons' plasma energy is 9.19 eV (9.2 along a, 9.4 along b and 8.9 along c). With the transitions between bands, the lowest plasmon lies at 11.60 eV, where the mean ε₁ rises through zero and ε₂, with the free electrons' part, is 0.21.", "Up to 8 eV, the mean ε₂ of the transitions between bands has local peaks of 29 at 1.3 eV and 25 at 2.0 eV. It is already over 1 at 0.3 eV, the lowest energy that is looked at, so no onset is given. A clear window, in which it stays under 1 just above the plasmon, is looked for only where the plasmon lies under 5 eV.", "At 633 nm, by axis, ε is −25 + 27i along a, −7.3 + 22i along b and −27 + 30i along c. Depending on the polarisation, it reflects 77% along a, 62% along b and 78% along c, a contrast of 16 points.", "Between 0.5 and 5 eV, a small sphere of it in water absorbs with its most prominent peak at 1.80 eV, where its cross-section for each volume is 7.3 μm² per μm³ and ε is −8.1 + 15i for the polarisation that absorbs most. By 5 eV that cross-section has risen further, to 113. The sphere's plasmon needs ε₁ near −3.5 and a small ε₂.", "The remaining notes are on the crystal's structure and ground state.", "The crystal's relaxation began in space group P2/m with 4 atoms in the primitive cell, and ended within 0.03 Å of the higher symmetry of space group Pmmm.", "Started from a learned potential's guess instead, DFT relaxes the crystal into another form, with space group P4/mmm and 20.13 Å³ per atom, which is 20 meV per atom lower.", "Another structure of this formula, one from Alexandria in space group P4/mmm, lies 19 meV per atom below the crystal."]}, "run_times": {"this_property": ["r²SCAN single point with independent-particle optics (4 atoms, 700 k-points, 350-point k-mesh for the optics, 48 bands, k·p interpolation between the k-points): 49 s on 4 vCPUs (Intel Xeon)."]}}